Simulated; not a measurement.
{"formula": "Sr2RhAg", "space_group": "P2_1/m", "property": "electric field gradients and quadrupole couplings", "method": {"name": "r²SCAN", "program": "dft", "known_error": "In our tests on 74 crystals, 83 quadrupole couplings of various elements lay typically 10% from the measured ones, and within 25% four times in five, though small ones can be far off."}, "notes": ["The gradients are for atoms at rest. Vzz is the tensor's principal value of largest size. A coupling is the size of eQVzz/h, for the isotope's tabulated quadrupole moment Q (Stone, IAEA, INDC(NDS)-0833, 2021). A site's number counts its element's sites in the structure's order."], "caution": "Some of these results are doubtful; see the notes after them.", "structure": {"cell": {"a": 6.181, "b": 4.478, "c": 8.652, "beta": 110.61}, "sites": [["Sr", "2e", 0.192, 0.25, 0.4211], ["Sr", "2e", 0.7252, 0.25, 0.9392], ["Rh", "2e", 0.1537, 0.25, 0.7814], ["Ag", "2e", 0.6396, 0.25, 0.2831]], "relaxed_in": "r²SCAN", "starting_structure": "a calculated one from the Alexandria database"}, "values": {"sites": {"Sr1": {"Vzz_1e21_V_per_m2": -2.91, "asymmetry": 0.09, "Vzz_axis": "at 51° to its shortest bond (to Rh)", "isotope": "87Sr", "quadrupole_coupling_size_MHz": 21.5, "highest_NQR_line_MHz": 3.57}, "Sr2": {"Vzz_1e21_V_per_m2": 2.01, "asymmetry": 0.94, "Vzz_axis": "along b", "isotope": "87Sr", "quadrupole_coupling_size_MHz": 14.8, "highest_NQR_line_MHz": 2.28}, "Rh": {"Vzz_1e21_V_per_m2": 4.6, "asymmetry": 0.15}, "Ag": {"Vzz_1e21_V_per_m2": 8.57, "asymmetry": 0.84}}}, "ground_state": {"method": "r²SCAN", "program": "dft", "energy_above_hull_meV_per_atom": 28, "magnetic_order": "none"}, "notes_on_the_results": {"notes": ["At Rh and Ag, a coarser mesh of k-points may change the gradient by up to a quarter, or by 0.04 × 10²¹ V/m² where it is small.", "Where the asymmetry is near 1, Vzz's sign and axis say little."]}, "run_times": {"this_property": ["r²SCAN single point with electric field gradients, 2 runs (8 atoms): 16 s (880 k-points) and 33 s (1,728 k-points) on 16 vCPUs (AMD EPYC)."]}}